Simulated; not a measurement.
{"formula": "SrGa2Al", "space_group": "Pnma", "property": "plasma frequency and Fermi velocity", "method": {"name": "r²SCAN", "program": "The DFT code and BoltzTraP2 26.3.1", "known_error": "In our tests on 28 metals, its plasma frequencies missed the measured ones by 13% in the median and were mostly too high, most of all in the magnets Fe and FeSn, at 1.7 and 2.6 times the measured."}, "notes": ["BoltzTraP2 interpolated the bands from 108 irreducible k-points. The sums over the Fermi surface are at 300 K, without spin–orbit coupling. The plasma frequency is Drude's, unscreened. All electrons are taken to have one mean free path λ, which isn't calculated. Correlations that make electrons heavier are left out."], "values": {"plasma_frequency_eV": 3.1, "rms_fermi_velocity_1e5_m_per_s": 5.45, "resistivity_times_mean_free_path_1e-16_ohm_m2": 30.4, "lowest_plasma_frequency_eV": 1.69, "highest_plasma_frequency_eV": 4.77, "resistivity_times_mean_free_path_along_best_axis_1e-16_ohm_m2": 14.0, "resistivity_times_mean_free_path_along_worst_axis_1e-16_ohm_m2": 85.3}, "structure": {"cell": {"a": 7.578, "b": 4.195, "c": 11.474}, "sites": [["Sr", "4c", 0.1272, 0.25, 0.1361], ["Ga", "4c", 0.0413, 0.25, 0.6572], ["Ga", "4c", 0.2019, 0.25, 0.8511], ["Al", "4c", 0.1344, 0.25, 0.4382]], "relaxed_in": "r²SCAN", "starting_structure": "a calculated one from the Alexandria database"}, "ground_state": {"method": "r²SCAN", "program": "dft", "energy_above_hull_meV_per_atom": 12, "magnetic_order": "none"}, "notes_on_the_results": {"notes": ["The plasma frequency is 4.77 eV along b, 1.82 along c and 1.69 along a, with a root mean square of 3.10. On their own k-mesh, these sums have 0.28 states per eV and atom at the Fermi level.", "The resistivity times λ is 14.0 × 10⁻¹⁶ Ω m² along b, 64.1 along c and 85.3 along a, with a harmonic mean of 30.4."]}, "run_times": {"this_property": ["r²SCAN single point with band energies, 3 runs (16 atoms, 120 k-points): from 12 s (bands at 46 k-points) to 24 s (bands at 320 k-points) on 16 vCPUs (AMD EPYC), summing to 57 s.", "BoltzTraP2, band interpolation and Boltzmann transport, 2 runs (16 atoms): 3 s (6 bands, 46 irreducible k-points) and 3 s (7 bands, 108 irreducible k-points) on 4 vCPUs (AMD EPYC).", "Together these used 16 vCPU-minutes."]}}